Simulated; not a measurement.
{"film": "amorphous InGaZnO₄ of low density (5.24 g/cm³)", "defect": "one added O", "series": "Added O atoms in amorphous InGaZnO₄ of low density (5.24 g/cm³), from site to site", "method": "Plane-wave PAW DFT in our DFT code, at the one k-point (¼, ¼, ¼) and at the film's own fixed lattice. r²SCAN found the structures, with the middle of a smooth cutoff at 330 eV in the searches and then at 540 eV. HSE06, DD-PBE0 and HISS are single points at those structures, at 510 eV. DD-PBE0 has 1/ε∞ = 0.307 of exact exchange, by the film's calculated ε∞, and HISS is a double range-separated hybrid. An even number of electrons was relaxed without spin, and then tested for a lower magnetic state in r²SCAN, but in the hybrids only at a peroxide's saddles with a narrow gap. \"HSE06, relaxed\" is no single point, but has each structure converged again in HSE06. At each charge DFT relaxed starting structures about the site. Where a first round of those gave a form of the wanted sort, with an even number of electrons, a learned potential proposed more. The lowest form of that sort was taken, which needn't be the lowest in the cell. Where hops were searched, it then settled, step by step, into any lower minimum that it reaches with its charge kept, either over less than 0.2 eV or, if that minimum is no hop away, by a way no higher than its lowest hop. The film wasn't annealed about it. At −2 the added O is an oxide ion like the rest, and is taken to be the one that is left over when all O are matched to the perfect film's sites by the least movement. At 0 two O are bonded, as a peroxide. The first starts lay within about 3.5 Å of the chosen O, and were followed wherever they relaxed to. The charge −1, which has one hole within 4.2 Å of the added O, was searched from their forms. A single hole counts as trapped if two atoms have at least 0.45 of its spin in r²SCAN, by Hirshfeld's moments. r²SCAN tends to spread a hole, and to distort the film too little about it. It may find none where a hybrid would, and the hybrids' single points may bind one too weakly. That, or a missed form, would make the correlation energy U too low. So a hole was also relaxed in HSE06 directly, with the metals pushed back from one O near the defect, and the spin set there. It began from r²SCAN's lowest minimum, or from the form with no hole, and r²SCAN's starts may include its result. In \"HSE06, relaxed\", levels and comparisons between sites take the lower of the two forms, unless that hole went over 4.2 Å away. Where it's over 0.1 eV the lower, those comparisons leave out the other methods' values that involve this charge, as a film's means always do. They leave out those values in every method where HSE06's hole didn't stay at the defect, and r²SCAN's lies over 0.2 eV above one that spread or went elsewhere. A formation energy has the Fermi level at the same method's conduction edge, counts O from ½O₂ at rest, and has Kumagai and Oba's correction for a charge's images. A level (q/q′) is the Fermi level at which those charges' lowest forms tie. Unless they say otherwise, levels are counted from the same method's conduction edge in the perfect cell, with its atoms at rest, so a positive one is in the band. The valence edge is that cell's highest filled level, and a level under it means that the holes would rather be in the band. Two charges' forms may lie at different places, and what is calculated from both then includes the energy of that move. The edges are from a 2×2×2 mesh through Γ. Electrons that spread over more than a quarter of the atoms are the band's, and give no value. Atoms' charges and spins, lengths and harmonic wavenumbers are r²SCAN's, the last with all but the defect's own atoms held. A free energy adds the ideal gases, those atoms' modes and an O₂'s spin states, less the chosen O's three modes for each O of the film that those atoms include or replace, and no other change in the film's vibrations or edges. To see whether the glass itself had relaxed, each of r²SCAN's forms was undone and relaxed, which can miss a gain. A form one hop away wasn't, and may include one. It's the end of a hop that was recorded, and others may end lower. In, Ga and Zn count as bonded to O, F or N within 2.65, 2.35 and 2.5 Å, and to Cl within 0.35 more. Two anions are bonded within 2.1 Å, or 2.3 with Cl. A metal's count of O leaves out an added O₂. Its bond to O is broken or made if it passes that length by 0.15 Å on both sides. Coordinates are in Å from the middle of the defect's anions, or from the O that has most of a lone hole, as are a form's distances to the chosen site and to other forms. The film's change leaves out any atom that is added or taken out, with its bonds.", "film's_making": "The film is modelled by 8 cubic, periodic and stoichiometric cells of 168 atoms, with no surface and no hydrogen of their own. A learned potential cooled each from a melt, at 10 K/ps from 1,900 to 700 K, in a swollen box that it then released, which left it less dense, with wider voids. r²SCAN relaxed the cells to zero pressure, though a cube keeps a shear stress of about 1 GPa, and aged them: it put a vacancy (neutral, and +2) or a proton at each O, or a hydride beside each metal atom, relaxed, undid that and relaxed again, and kept any form that was over 0.04 eV lower with no O–O or metal–metal bond. A wider search can still find lower ones. A sputtered or ALD film isn't made so, and its structure may differ.", "known_errors": "At 30 sites of ten such defects in three compositions, r²SCAN's search was repeated with up to twice the starts and other random shakes. Of their 55 forms, 51 kept their energy within 0.05 eV. The other four differed by 0.3 to 0.5 eV (20 to 35% of r²SCAN's mean gap), two each way, so a search can miss a lower form. In cells four times as large, relaxed again in r²SCAN at the lower cutoff and with no new search, 55 formation energies moved by 0.13 eV, and 39 levels by 0.12 (root mean squares; both about 9% of that gap). Those of charged added O, of two holes and of two trapped electrons moved by up to 0.5. At the same structures, 16 r²SCAN levels differed in VASP by 0.04 eV, and 47 formation energies by 0.08 (root mean squares; 3 and 6% of that gap). From each method's conduction edge, 27 two-electron levels of added O, and of N, F or Cl in an O's place, lay on average 0.60 eV higher in r²SCAN than in the RPA with G₀W₀'s edge, and 0.42 higher in HSE06 (20 and 14% of G₀W₀'s gap). DD-PBE0's and HISS's differed from the RPA's by 2 and 4% of it (root mean squares).", "lab_check": "No energy or level of this defect in an amorphous film was compared with a measurement, so those and their trends with composition are unchecked. We found no sound measured energy of a peroxide of In, Ga or Zn. In crystals, the enthalpies of making Li₂O₂, SrO₂ and BaO₂ from their metals' oxides and O₂ were compared with measured ones, at 298 K and with r²SCAN's harmonic modes. HSE06's were too high by 0.29 eV for each added O (a root mean square; 49% of their size), which misses our bar of 0.2 eV, DD-PBE0's by 49%, HISS's by 41% and r²SCAN's by 27%. HSE06's changes between metals were off by 17% of the measured changes, within our bar of 50%. HSE06's gap of amorphous InGaZnO₄ is 21% under measured ones, and DD-PBE0's and HISS's are 8 to 9% over.", "cell": {"atoms": "In24 Ga24 Zn24 O96", "side_Å": 13.43, "film's_density_g/cm³": 5.24}, "site": "cell 7, site 142, an O that was chosen at random, apart from its cell's others", "cell's_gap_eV": {"r²SCAN": 1.35, "HSE06": 2.48, "DD-PBE0": 3.72, "HISS": 3.36, "HSE06, relaxed": 2.5}, "calculated_static_permittivity_in_the_correction": 10.0, "charges": [{"charge": "0", "starting_structures": "45", "it_is": "a peroxide ion", "bonds": ["O–O at 1.468 Å"], "its_anions": [{"atom": "O", "its_metals_(and_how_many_O_each_has)": "Ga at 1.86 Å (4 O), In at 2.18 Å (5 O)", "Bader_charge_e": -0.75}, {"atom": "O", "its_metals_(and_how_many_O_each_has)": "Zn at 2.02 Å (4 O), In at 2.18 Å (6 O)", "Bader_charge_e": -0.64}], "from_the_chosen_site_Å": 2.66, "film's_change": {"furthest_move": "Zn by 0.72 Å", "move_over_0.5_Å": "1 Zn, 2 O and 1 In", "bonds_broken": "2 In–O and 1 Zn–O", "bonds_made": "1 In–O and 1 Zn–O"}, "its_own_atoms'_wavenumbers_cm⁻¹": [915, 627, 423, 341, 264, 172], "to_add_for_a_free_energy_eV": {"against": "0.2 bar of O₂"}}, {"charge": "−1", "starting_structures": "16, of which 6 spread the hole over many atoms and 7 trapped their charge on other atoms", "its_anions": [{"atom": "O", "its_metals_(and_how_many_O_each_has)": "In at 2.22 Å (5 O), In at 2.30 Å (5 O), In at 2.41 Å (6 O)", "Bader_charge_e": -0.84, "spin": 0.77}], "atoms_with_at_least_0.1_of_the_hole's_spin": [{"atom": "O", "its_metals_(and_how_many_O_each_has)": "In at 2.22 Å (5 O), In at 2.30 Å (5 O), In at 2.41 Å (6 O)", "Bader_charge_e": -0.84, "spin": 0.77, "is_the_defect's_own_atom": true}, {"atom": "O", "its_metals_(and_how_many_O_each_has)": "Zn at 2.00 Å (4 O), In at 2.08 Å (5 O), In at 2.11 Å (5 O), Zn at 2.47 Å (5 O)", "Bader_charge_e": -1.2, "spin": 0.14, "from_the_first_Å": 2.54, "is_the_defect's_own_atom": false}], "from_the_chosen_site_Å": 3.29, "film's_change": {"furthest_move": "In by 0.80 Å", "move_over_0.5_Å": "1 In, 2 O and 1 Zn", "bonds_broken": "1 In–O and 1 Zn–O", "bonds_made": "1 Zn–O"}, "of_which_the_images'_correction_in_r²SCAN_eV": 0.14, "the_hole_as_it_relaxed_in_HSE06_directly,_with_that_method's_lengths_and_spins": {"its_anions": [{"atom": "O", "its_metals_(and_how_many_O_each_has)": "Zn at 1.96 Å (4 O), Zn at 2.09 Å (4 O), In at 2.16 Å (6 O), In at 2.23 Å (5 O)", "spin": 0.14}], "atoms_with_at_least_0.1_of_the_hole's_spin": [{"atom": "O", "its_metals_(and_how_many_O_each_has)": "Zn at 2.09 Å (4 O), In at 2.18 Å (5 O), In at 2.21 Å (5 O)", "spin": 0.78, "is_the_defect's_own_atom": false}, {"atom": "O", "its_metals_(and_how_many_O_each_has)": "Zn at 1.96 Å (4 O), Zn at 2.09 Å (4 O), In at 2.16 Å (6 O), In at 2.23 Å (5 O)", "spin": 0.14, "from_the_first_Å": 2.45, "is_the_defect's_own_atom": true}], "from_the_chosen_site_Å": 6.62, "from_the_other_charges'_forms_Å": {"0": 7.4, "−2": 0.2}, "film's_change": {"furthest_move": "Zn by 1.38 Å", "move_over_0.5_Å": "3 Zn, 4 O and 1 In", "bonds_broken": "3 In–O and 2 Zn–O", "bonds_made": "1 In–O"}}}, {"charge": "−2", "starting_structures": "39", "it_is": "an oxide ion", "its_anions": [{"atom": "O", "its_metals_(and_how_many_O_each_has)": "Zn at 1.96 Å (4 O), Zn at 2.03 Å (4 O), In at 2.14 Å (6 O), In at 2.24 Å (5 O)", "Bader_charge_e": -1.28}], "from_the_chosen_site_Å": 6.77, "film's_change": {"furthest_move": "Zn by 1.24 Å", "move_over_0.5_Å": "3 Zn and 4 O", "bonds_broken": "1 In–O and 2 Zn–O", "bonds_made": "1 In–O"}, "its_own_atoms'_wavenumbers_cm⁻¹": [528, 454, 352], "of_which_the_images'_correction_in_r²SCAN_eV": 0.51, "to_add_for_a_free_energy_eV": {"against": "0.2 bar of O₂"}}], "between_the_charges'_forms_in_r²SCAN_Å": {"0 and −1": 5.0, "0 and −2": 7.5, "−1 and −2": 4.1}, "levels_from_the_conduction_edge_eV": {"(0/−1)": {"HSE06, relaxed": -1.33}}, "those_levels_over_the_valence_edge_eV": {"(0/−1)": {"HSE06, relaxed": 1.16}}, "stablest_of_these_charges_at_the_conduction_edge,_before_any_hop": {"r²SCAN": "−2", "HSE06": "−2", "DD-PBE0": "−2", "HISS": "−2"}, "those_methods_agree_on_it": true, "notes": ["At charge −2, this is the form into which it settled while its hops were searched, 0.70 eV under the first search's lowest in r²SCAN.", "At charge −2, relaxing in HSE06 led to another structure, with a move of 0.6 Å, so that has no value.", "At charge −2, the film doesn't go back once the defect is undone, but in r²SCAN stays 0.14 eV over where it began.", "At charge −1, r²SCAN's search also reached a form that is 0.66 eV lower, but isn't counted, as it traps its charge on other atoms.", "At charge −1, r²SCAN's search also reached a form that is 0.66 eV lower, but isn't counted, as it spreads its hole over many atoms."], "note_on_the_runs": "A run of rough relaxations has up to four, with the time of all and the steps of the longest.", "run_times": ["rough r²SCAN relaxations of a search, in our DFT code, 45 runs (168 to 169 atoms): 151 to 1,947 s each on 4 vCPUs (AMD EPYC, AMD EPYC 9755, Intel Xeon).", "relaxations with a learned potential, and not DFT, 2 runs (169 atoms): 5 to 11 s each on one shared H100.", "r²SCAN relaxation and single point, in our DFT code, 8 runs (168 to 169 atoms): 195 to 714 s each on 8 vCPUs (AMD EPYC, AMD EPYC 9755, Intel Xeon).", "single points in HSE06, DD-PBE0, HISS, with the search for lower states, in our DFT code, 5 runs (169 atoms): 43 to 115 s each on one H100.", "HSE06 relaxation and single point, in our DFT code, 7 runs (169 atoms): 25 to 81 s each on one H100.", "r²SCAN force constants by finite differences, in our DFT code, 4 runs (168 to 169 atoms): 240 to 434 s each on 8 vCPUs (AMD EPYC, Intel Xeon).", "the molecule O₂ in each method, in our DFT code (2 atoms): 46 s on one H200.", "rough r²SCAN relaxations of a search, in our DFT code (168 atoms): 51 s on 8 vCPUs (AMD EPYC).", "r²SCAN relaxation and single point, in our DFT code (168 atoms): 15 s on one H200.", "single points in HSE06, DD-PBE0, HISS, with the search for lower states, in our DFT code (168 atoms): 51 s on one H200.", "HSE06 relaxation and single point, in our DFT code (168 atoms): 26 s on one H200.", "single points in r²SCAN, HSE06, DD-PBE0, HISS, with the search for lower states, in our DFT code (168 atoms): 134 s on one H200.", "single points in HSE06, with the search for lower states, in our DFT code (168 atoms): 38 s on one H200."]}